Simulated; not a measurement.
{"formula": "Ba2Ge2Te5", "space_group": "Pna2_1", "property": "point defect", "of": {"defect": "interstitial H"}, "method": {"name": "r²SCAN+rVV10 supercell at one k-point, searched from several starting structures in PBEsol, corrected for its size, and set against HSE06's band edges", "program": "VASP 6.6.1, with our DFT code for the band edges and the permittivity, and pydefect 0.10.1 for the correction", "known_error": "Hydrogen's levels were 0.07 eV from measured ones on average in eight semiconductors; formation energies were 0.5 eV off for Schottky and Frenkel pairs, nearly all in halides, and a like calculation of neutral oxygen vacancies was 0.8 eV off."}, "notes": ["Charges from +1 to −1 were calculated, in a supercell of 72 atoms whose images lie 13.6 Å apart. There, at one mean-value k-point, away from Γ, VASP relaxed 13 defect structures with PBEsol, and then, with r²SCAN+rVV10, the best at each charge that the defect held. A relaxation stops, often at its first step in the second functional, once it is predicted to gain under 4 meV more in the first or 8 meV in the second, and that gain is counted. One that runs out of steps may have up to 50 meV left. The size correction (after Kumagai and Oba) uses a static permittivity of 13.5 to 14.6 by axis.", "H₂ is taken as no richer than at 1000 K and 1 bar, and all else is at 0 K.", "Only its likeliest places were calculated, so a lower one may have been missed. Only the nearest neighbours are listed, so longer bonds may be left out.", "The remaining notes are on the crystal's structure and ground state.", "Without spin–orbit coupling, a narrow gap in r²SCAN+rVV10 of a compound of Sb, Te, Hg or Tl can be too wide as well as too narrow."], "values": {"host_band_gap_eV": 1.35, "stable_charges": [1, -1], "transition_levels": [{"charges": "+1/-1", "above_valence_band_eV": 1.07, "below_conduction_band_eV": 0.28}], "formation_energy_with_fermi_level_at_valence_band_top_eV": {"+1": 0.61, "-1": 2.75}, "formation_energy_with_fermi_level_in_mid_gap_eV": 1.29, "growth_for_these_energies": {"favours_the_defect": "most", "chemical_potentials_from_elements_at_0_K_eV": {"H": -0.71}, "in_equilibrium_with": ["H₂ gas at 1000 K and 1 bar"]}}, "structure": {"cell": {"a": 13.426, "b": 9.211, "c": 9.993}, "sites": [["Ba", "4a", 0.1658, 0.1044, 0], ["Ba", "4a", 0.181, 0.0613, 0.4829], ["Ge", "4a", 0.0223, 0.3213, 0.6901], ["Ge", "4a", 0.0634, 0.5246, 0.3563], ["Te", "4a", 0.0044, 0.9545, 0.2382], ["Te", "4a", 0.0551, 0.6774, 0.9483], ["Te", "4a", 0.0811, 0.7013, 0.5549], ["Te", "4a", 0.2116, 0.3766, 0.2624], ["Te", "4a", 0.2151, 0.3441, 0.7178]], "relaxed_in": "r²SCAN+rVV10", "starting_structure": "a calculated one from the Materials Project"}, "ground_state": {"method": "r²SCAN+rVV10", "program": "our DFT code", "energy_above_hull_meV_per_atom": 0, "magnetic_order": "none"}, "notes_on_the_results": {"notes": ["Aligned by the mean electrostatic potential, HSE06's valence-band top lies 0.24 eV below r²SCAN+rVV10's, and its conduction-band bottom 0.14 eV above r²SCAN+rVV10's, whose gap is 0.96 eV with the supercell's settings. These values leave out spin–orbit coupling, which narrows the ground state's gap by 0.04 eV. Unless it is said below, a deep level stays put while those edges move, so its depth changes by that edge's shift.", "The level (+1/−1) takes more than one electron at once (negative U), and there the charge 0 lies 0.24 eV higher by a hydrogen-like estimate.", "At a charge of +1, it has 1 Te at 1.71 Å. At a charge of −1, it has 1 Ge at 1.58 Å."]}, "run_times": {"this_property": ["Our DFT code, r²SCAN single point (36 atoms, 8 k-points): 46 s on 4 vCPUs (AMD EPYC).", "Our DFT code, r²SCAN single point (36 atoms, 36 k-points): 34 s on 16 vCPUs (AMD EPYC).", "Our DFT code, r²SCAN single point with band energies, 4 runs (36 atoms, 8 k-points): from 39 s (bands at 14 k-points) to 1.8 min (bands at 53 k-points) on 16 vCPUs (AMD EPYC), summing to 4.3 min.", "Our DFT code, HSE06 single point with band energies (36 atoms, 4 k-points, bands at 3 k-points): 6.3 min on 32 vCPUs (Intel Xeon).", "Our DFT code, r²SCAN single point with band energies (36 atoms, 24 k-points, bands at 4 k-points): 44 s on 16 vCPUs (Intel Xeon).", "Our DFT code, r²SCAN DFPT Γ-point phonons, permittivity and Born charges with their ground state (36 atoms, 24 k-points, further k-points of its own for the field's response): 23 min on 16 vCPUs (Intel Xeon).", "pydefect, finite-size charge corrections, 13 runs: 2 to 4 s each on 4 vCPUs (AMD EPYC), summing to 37 s.", "Its runs, timed or not, include those on the perfect crystal, and any on an element, but not those behind its hull of competing phases."]}}